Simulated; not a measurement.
{"formula": "HfZr2NiRu2Al3", "space_group": "Amm2", "property": "orbital make-up of the electronic states", "method": {"name": "r²SCAN, with Löwdin's projections of the states", "program": "our DFT code", "known_error": "In our tests on 61 crystals, our DFT code and VASP agreed within 0.05 eV on a centre and 1 point on a share nine times in ten, but another choice of orbitals often changes a share by 10 to 60% of itself, and typically moves a centre by 0.1 eV, or by 0.3 for an early metal's d and 0.7 for a metal's p."}, "notes": ["Our DFT code projects the states on free atoms' orbitals, made orthogonal by Löwdin's method, and our own script averages over energy, so counts and shares are approximate.", "A shell's centre is the mean energy of the middle 80% of its filled states, over all its element's atoms, and its marks are the means around their 10% and 90% points. Its count includes its share of the bonds, so a formally empty shell has one too.", "Energies are from the Fermi level, and states are counted down to −12 eV, or −17 for Hf 5d, Zr 4d and Al 3p. A shell may have gaps between its marks, so its centre is a mean and needn't be a level. Weight in a distant band can pull a mark far out, and the centre too.", "Densities of states are of both spins, and are converged to about 5%, except beside narrow peaks and in dips. Those at the Fermi level are averaged over about 0.1 eV, so beside a steep edge they take in its tail.", "The rest of the states lies in shells that aren't named, such as most elements' outer s, or in no orbital, as between the atoms. Most metals' empty p shells aren't projected on, so their neighbours' counts and shares take in part of that weight.", "These states are calculated without spin–orbit coupling, which would split Hf 5d."], "structure": {"cell": {"a": 3.37, "b": 12.317, "c": 7.158}, "sites": [["Hf", "2a", 0, 0, 0], ["Zr", "4d", 0, 0.2027, 0.3957], ["Ni", "2a", 0, 0, 0.598], ["Ru", "4e", 0.5, 0.1651, 0.0974], ["Al", "2b", 0.5, 0, 0.3501], ["Al", "4e", 0.5, 0.123, 0.7216]], "relaxed_in": "r²SCAN", "starting_structure": "a calculated one from the Open Quantum Materials Database"}, "values": {"filled_shells": {"Hf 5d": {"electrons_per_atom": 3.0, "centre_eV": -2.5, "lower_mark_eV": -5.0, "upper_mark_eV": -0.4}, "Zr 4d": {"electrons_per_atom": 3.0, "centre_eV": -2.36, "lower_mark_eV": -4.8, "upper_mark_eV": -0.4}, "Ni 3d": {"electrons_per_atom": 8.9, "centre_eV": -2.26, "lower_mark_eV": -3.5, "upper_mark_eV": -1.2}, "Ru 4d": {"electrons_per_atom": 7.4, "centre_eV": -2.48, "lower_mark_eV": -3.9, "upper_mark_eV": -1.1}, "Al 3p": {"electrons_per_atom": 2.3, "centre_eV": -3.02, "lower_mark_eV": -6.2, "upper_mark_eV": -0.5}}, "states_at_the_fermi_level_per_eV_per_atom": 0.6, "mean_states_per_eV_per_atom_in_ranges_from_the_fermi_level": {"−1.5 to 0 eV": 0.69, "−0.3 to 0 eV": 0.59, "0 to 0.3 eV": 0.52, "0 to 1.5 eV": 0.45}, "shares_at_the_fermi_level_percent": {"Al 3p": 27, "Zr 4d": 24, "Ru 4d": 21, "Hf 5d": 11, "Ni 3d": 9, "the rest": 8}, "states_at_the_fermi_level_per_eV_per_atom_of_its_element": {"Hf 5d": 0.59, "Zr 4d": 0.65, "Ni 3d": 0.49, "Ru 4d": 0.56, "Al 3p": 0.48}}, "ground_state": {"method": "r²SCAN", "program": "our DFT code", "energy_above_hull_meV_per_atom": 62, "magnetic_order": "none"}, "notes_on_the_results": {"notes": ["Within 1.5 eV of the Fermi level the density of states, per eV and atom and averaged over about 0.1 eV, is highest (1.11) at the lower end of that range. Within 1.5 eV of the Fermi level it is lowest (0.26) at +0.90 eV."]}, "run_times": {"this_property": ["Our DFT code, r²SCAN single point with density of states (9 atoms, 396 k-points, 2,299-point k-mesh for the density of states): 37 s on 16 vCPUs (AMD EPYC)."]}}